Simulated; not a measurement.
{"formula": "Li3Sc3TiTe8", "space_group": "R-3m", "property": "relaxed structure and formation energy", "method": {"name": "r²SCAN+rVV10", "program": "dft"}, "notes": ["A learned potential took the relaxation's first steps, and DFT finished it. No distortion of lower symmetry was looked for, except any that an order of spins or orbitals brings, so the crystal may be unstable against one.", "The values with spin–orbit coupling rest on a further run, with no atom moved. All the others leave it out. The states at the Fermi level that it has with the coupling are averaged over about 0.1 eV.", "The hull is built from a list of measured and predicted phases of these elements, in the same method. Most of those were relaxed by a learned potential and then loosely by DFT, which in a few left the potential's cell as it was.", "In our tests the cohesive energies of 22 transition metals missed by 0.4 eV per atom on average, and a compound carries its elements' errors in proportion.", "A label such as Te1 counts that element's sites, in the structure's order.", "The formation energy is relative to bcc Li, hcp Sc (ferromagnetic in r²SCAN+rVV10, unlike the real metal; the moments lower that metal by about 40 meV per Sc atom), ω-Ti (lower in r²SCAN+rVV10 than its usual form) and trigonal Te.", "Our list of phases has no other structure of this formula, so none was compared.", "With spin–orbit coupling a gap in r²SCAN+rVV10 is usually too narrow, so it needn't be nearer the real one than the gap without."], "caution": "Some of these results are doubtful; see the notes after them.", "structure": {"cell": {"a": 8.167, "c": 20.843}, "sites": [["Li", "9d", 0.5, 0, 0.5], ["Sc", "9e", 0.5, 0, 0], ["Ti", "3a", 0, 0, 0], ["Te", "6c", 0, 0, 0.2513], ["Te", "18h", 0.1619, 0.8381, 0.0795]], "relaxed_in": "r²SCAN+rVV10", "before_relaxation": {"source": "a calculated one from the Alexandria database", "space_group": "R-3m", "cell": {"a": 8.164, "c": 21.185}, "sites": [["Li", "9d", 0.5, 0, 0.5], ["Sc", "9e", 0.5, 0, 0], ["Ti", "3a", 0, 0, 0], ["Te", "6c", 0, 0, 0.2513], ["Te", "18h", 0.1618, 0.8382, 0.0792]]}}, "values": {"formation_energy_eV_per_atom": -1.242, "energy_above_hull_meV_per_atom": 39, "cohesive_energy_eV_per_atom": 4.07, "band_gap_eV": 0.16, "gap_is_direct": true, "least_direct_gap_eV": 0.16, "density_g_per_cm3": 5.07, "volume_Å3_per_atom": 26.75, "magnetic_order": "none", "formation_energy_with_spin_orbit_eV_per_atom": -1.235, "band_gap_with_spin_orbit_eV": 0.0, "states_at_fermi_level_with_spin_orbit_per_eV_per_atom": 0.11, "dimensions_of_bonding": 3, "is_polar": false, "nearest_neighbours_Å": {"Ti–Te": 2.83, "Sc–Te": 2.91, "Li–Te": 2.94}, "neighbours": {"Li": "6 Te (2 at 2.94 and 4 at 2.95 Å) [LiTe₆ octahedron, angles 85 to 95°]", "Sc": "6 Te at 2.91 Å [ScTe₆ octahedron]", "Ti": "6 Te at 2.83 Å [TiTe₆ octahedron]", "Te1": "3 Sc at 2.91 Å and 3 Li at 2.94 Å", "Te2": "1 Ti at 2.83 Å, 2 Sc at 2.91 Å and 2 Li at 2.95 Å"}, "lowest_mixture_of_other_formulas": [{"formula": "LiScTe2", "space_group": "P-3m1", "share_of_atoms": 0.8, "formation_energy_eV_per_atom": -1.395, "structure_is_from": "OQMD"}, {"formula": "TiTe2", "space_group": "P-3m1", "share_of_atoms": 0.2, "formation_energy_eV_per_atom": -0.83, "structure_is_from": "the Materials Project"}], "energy_above_that_mixture_meV_per_atom": 39}, "notes_on_the_results": {"notes": ["With a gap as narrow as this crystal's, r²SCAN+rVV10 can put the wrong valley lowest, as it does in Ge.", "Through its 6 Te, Li shares edges with 4 Li, 4 Sc and 2 Ti, and corners with 6 Sc. Through its 6 Te, Sc shares edges with 4 Li, 4 Sc and 2 Ti, and corners with 6 Li. Through its 6 Te, Ti shares edges with 6 Li and 6 Sc.", "No lower state came from starting with parallel or opposed spins.", "The band gap is direct, at Γ.", "With spin–orbit coupling it has no gap, as the valence and conduction bands touch.", "In r²SCAN+rVV10, a gap as narrow as this crystal's is often half the real one, or less."], "on_the_method": {"known_error": "On compounds with a large volume per atom in our tests, it missed measured formation enthalpies by 0.06 eV per atom and volumes by 1.7% on average. Its competing phases and elements may have used any of our builds. Put on one zero, their energies agreed within 0.13 meV per atom in nine of ten, but about one magnetic run in fifty ended in another state."}}, "run_times": {"relaxation_and_ground_state": ["The learned potential PET-MAD, first guess at the structure, which DFT may not use (15 atoms): 9 s on 4 vCPUs (Intel Xeon).", "r²SCAN+rVV10 single point, 8 runs (15 atoms): from 7 s (3×3×3 k-mesh, light settings) to 23 s (128 k-points) on 4 vCPUs (Intel Xeon), summing to 2.1 min.", "r²SCAN+rVV10 single point, 3 runs (30 atoms, spin-polarised, light settings): from 14 s (25 k-points) to 46 s (32 k-points) on 16 vCPUs (Intel Xeon), summing to 90 s.", "r²SCAN+rVV10 relaxation (15 atoms, 4×4×4 k-mesh, 5 steps): 18 s on 16 vCPUs (Intel Xeon).", "r²SCAN+rVV10 single point (15 atoms, 3×3×3 k-mesh, spin-polarised, light settings): 15 s on 4 vCPUs (Intel Xeon).", "r²SCAN+rVV10 single point with band energies (15 atoms, 4×4×4 k-mesh, bands at 60 k-points): 14 s on 16 vCPUs (Intel Xeon).", "r²SCAN+rVV10 single point with band energies (15 atoms, 4×4×4 k-mesh, bands at 3 k-points): 18 s on 4 vCPUs (Intel Xeon).", "r²SCAN+rVV10+SOC single point with band energies (15 atoms, 3×3×3 k-mesh, bands at 8 k-points): 19 s on 16 vCPUs (Intel Xeon).", "r²SCAN+rVV10+SOC single point with density of states (15 atoms, 4×4×4 k-mesh, 8×8×8 k-mesh for the density of states): 44 s on 16 vCPUs (Intel Xeon).", "Together these used 61 vCPU-minutes."]}}